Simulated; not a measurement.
{"formula": "Ni2VGa", "space_group": "Fm-3m", "property": "relaxed structure and ground state", "method": {"name": "vdW-DF2", "program": "VASP 6.6.1", "in_general": "The crystal is relaxed with density functional theory in VASP, a plane-wave PAW code, using vdW-DF2, a nonlocal van der Waals functional, with spin. DFT starts from a learned potential's guess (PET-MAD or PET-OMat) where that lies near the starting structure, and from the starting structure too where the guess goes far. A few collinear magnetic orders are tried wherever a moment survives, and the relaxation keeps the starting symmetry unless such an order lowers it. All this is at 0 K, for perfectly ordered crystals, without zero-point energy, spin–orbit coupling or a Hubbard U. VASP gives the energies, forces and stresses, and our own optimiser moves the atoms and the cell, with the stress corrected for the finite cutoff."}, "structure": {"cell": {"a": 5.939}, "sites": [["Ni", "8c", 0.25, 0.25, 0.25], ["V", "4a", 0, 0, 0], ["Ga", "4b", 0.5, 0.5, 0.5]], "relaxed_in": "vdW-DF2", "starting_structure": "a measured one from the Crystallography Open Database", "before_relaxation": {"space_group": "Fm-3m", "cell": {"a": 5.806}, "sites": [["Ni", "8c", 0.25, 0.25, 0.25], ["V", "4a", 0, 0, 0], ["Ga", "4b", 0.5, 0.5, 0.5]]}}, "values": {"volume_Å3_per_atom": 13.09, "density_g_per_cm3": 7.55, "formation_energy_eV_per_atom": -0.163, "band_gap_eV": 0.0, "magnetic_order": "none"}, "measured": ["Measured at an unlisted temperature: a = 5.806 Å (Dopovidi Akademii Nauk Ukrains'koi RSR, page 1329, 1962; COD 1522462). The relaxed volume is 7.0% larger."], "notes_on_the_results": {"notes": ["Relaxed Ni₂VGa: space group Fm-3m, 4 atoms in the primitive cell, 13.09 Å³ per atom, 7.55 g/cm³", "Neighbours: Ni has 4 V at 2.57 Å, 4 Ga at 2.57 Å and 6 Ni at 2.97 Å. V has 8 Ni at 2.57 Å and 6 Ga at 2.97 Å. Ga has 8 Ni at 2.57 Å and 6 V at 2.97 Å.", "Formation energy: −0.163 eV per atom, from ferromagnetic fcc Ni (space group Fm-3m), bcc V (space group Im-3m) and α-Ga (space group Cmce).", "Magnetism: no moments. No lower state came from starting with parallel or opposed spins.", "Band gap (vdW-DF2): none, so it is a metal. The density of states at the Fermi level, averaged over about 0.1 eV, is 0.86 per eV per atom."]}, "run_times": {"this_calculation": ["VASP, vdW-DF2 single point, 13 runs (light settings): from 19 s (4 atoms, 432 k-points) to 3.1 min (8 atoms, 256 k-points, spin-polarised) on 16 vCPUs, summing to 18 min.", "The learned potential PET-OMat, finite-difference Hessian to precondition DFT's relaxation, 2 runs (4 atoms): 9 s each on 4 vCPUs (Intel Xeon).", "VASP, vdW-DF2 relaxation, 2 runs (4 atoms): 91 s (7×7×7 k-mesh, 3 steps) and 3.0 min (13×13×13 k-mesh, 4 steps) on 16 vCPUs.", "VASP, vdW-DF2 single point with band energies (4 atoms, 1,024 k-points, bands at 83 k-points): 53 s on 16 vCPUs (Intel Xeon).", "Together these used 6.1 vCPU-hours."]}}